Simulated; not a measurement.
{"material": "amorphous Sn₈₀Zn₂₀ oxide", "nominal_atomic_percent": {"O": 64.29, "Sn": 28.57, "Zn": 7.14}, "how_its_cells_were_made": "The learned potential PET-MAD-S 1.6 cooled 6 melts of about 98 atoms (starting temperature 3100 to 4100 K) at 76 to 210 K/ps, with its pressure corrected to DFT's, to 45% of their starting temperature, and then to 300 K in a few ps. VASP, in r²SCAN+rVV10 without spin, then relaxed each glass's atoms and volume at 0 K. Springs kept the hot anions from pairing. So fast a quench leaves more disorder than a real glass has, and the composition may really crystallise or unmix.", "cell": "Number 3 of 6. One cell's values scatter about the glass's.", "atoms_in_the_cell": {"O": 63, "Sn": 28, "Zn": 7}, "structure": {"method": "A learned potential's quench, last relaxed in r²SCAN+rVV10 by our DFT code.", "cubic_cell_side_angstrom": 10.842, "positions_angstrom": {"O": [[7.39, 5.67, 9.31], [8.79, 4.34, 1.34], [8.11, 1.22, 1.9], [6.88, 0.59, 4.63], [4.38, 2.06, 5.98], [8.59, 0.29, 9.9], [0.46, 6.99, 2.59], [3.25, 6.11, 2.87], [3.54, 5.72, 0.38], [9.61, 4.25, 4.09], [10.23, 1.14, 7.86], [5.71, 2.56, 2.3], [10.12, 4.33, 9.13], [9.68, 9.33, 6.41], [4.73, 10.07, 6.77], [5.92, 9.46, 9.37], [2.62, 0.68, 0.69], [3.58, 9.15, 10.35], [2.49, 7.82, 7.6], [0.14, 9.19, 8.7], [8.12, 6.7, 2.28], [8.98, 9.3, 1.18], [4.42, 4.92, 6.6], [6.12, 4.59, 0.79], [2.48, 10.42, 8.04], [1.78, 5.24, 6.09], [1.35, 7.82, 0.23], [1.51, 8.27, 5.22], [7.45, 0.13, 7.59], [10.18, 6.71, 7.14], [9.69, 6.46, 0.15], [1.47, 9.84, 2.78], [4.62, 7.25, 5.2], [7.32, 2.5, 9.97], [5.68, 0.29, 0.6], [4.01, 0.8, 3.44], [10.46, 3.68, 6.66], [3.14, 3.18, 1.69], [6.4, 7.48, 0.16], [10.68, 1.44, 2.55], [0.29, 10.17, 0.13], [1.78, 5.42, 9.11], [4.65, 3.85, 9.1], [6.78, 3.5, 4.85], [6.18, 8.86, 2.47], [4.84, 7.12, 8.63], [7.87, 3.24, 7.54], [7.12, 8.17, 7.14], [8.62, 8.49, 9.29], [9.52, 7.37, 4.21], [7.26, 8.57, 4.78], [4.79, 1.22, 9.01], [1.2, 0.1, 5.72], [9.43, 9.97, 3.72], [5.81, 5.9, 3.2], [9.35, 1.85, 5.36], [7.62, 5.71, 5.89], [0.7, 4.59, 1.72], [3.76, 8.66, 1.89], [1.65, 2.57, 4.57], [4.32, 3.9, 4.12], [2.14, 2.51, 7.25], [10.2, 2.24, 10.67]], "Sn": [[0.44, 5.21, 7.68], [4.18, 1.44, 1.5], [6.6, 9.94, 6.06], [5.73, 5.32, 5.17], [3.72, 5.51, 9.19], [1.05, 9.18, 6.91], [6.84, 7.57, 9.0], [0.42, 1.88, 6.19], [3.92, 8.96, 8.39], [1.87, 6.25, 1.39], [8.73, 7.49, 6.03], [8.59, 3.83, 5.74], [5.33, 9.12, 0.59], [8.18, 8.61, 2.93], [10.21, 8.32, 10.58], [3.61, 1.09, 7.51], [2.09, 9.64, 0.9], [4.55, 4.61, 2.05], [4.71, 7.61, 3.27], [9.21, 2.55, 8.94], [3.01, 3.7, 5.72], [6.57, 0.61, 9.52], [7.68, 5.85, 0.5], [8.97, 1.01, 3.67], [9.8, 5.68, 2.8], [9.77, 0.57, 0.85], [5.47, 2.03, 4.28], [9.26, 10.15, 8.2]], "Zn": [[10.46, 4.22, 0.15], [1.24, 2.87, 2.6], [7.35, 2.94, 1.17], [6.47, 3.96, 8.77], [2.17, 0.28, 4.0], [2.77, 6.91, 5.85], [0.33, 8.61, 3.76]]}}, "density": {"method": "The volume that VASP's r²SCAN+rVV10 gave after the learned potential's quench.", "known_error": "It was 4% from the measured density (root mean square) in 45 oxide glasses and dense films.", "g_per_cm3": 6.24}, "thermal_conductivity": {"method": "Calculated by the harmonic theory of Allen and Feldman, in r²SCAN+rVV10 without spin, by our plane-wave PAW DFT code. That relaxed the cell's atoms again at its volume, to 0.003 eV/Å, and found its force constants by perturbation theory, at 500 eV and Γ. They were interpolated to 4×4×4 wavevectors, with the long-ranged forces of the Born charges. A mode's diffusivity sums its couplings to the others by the heat flux, and we gave that sum's delta function a Gaussian's standard deviation of 1.1 meV, which is four spacings of the lower half of the modes. The modes have Bose–Einstein statistics, and the structure is frozen at every temperature. Anharmonicity, the long free paths of sound waves, any electrons' heat and a film's interfaces are left out.", "known_error": "It usually reads low, and it failed its check on films. For about 55 bulk oxide glasses at room temperature, it gave a median 0.8 of the measured value, and 0.65 to 1.1 for eight in ten. About a quarter of those were measured as diffusivities, which we multiplied by our own heat capacities. For 19 oxide and nitride films the median was 0.8 too, but that range was 0.5 to 1.6, and it predicted the changes between one laboratory's films no better than assuming none. In–Zn and In–Ga–Zn oxides read 0.45 to 0.75, and no oxide of Hf or Zr could be checked. Other temperatures are nearly unchecked, and the cold values can be much lower still, as Si₃N₄'s was at 100 K.", "at_300_k_w_per_m_k": 0.76, "along_x_y_and_z_at_300_k_w_per_m_k": [0.796, 0.754, 0.732], "by_temperature_w_per_m_k": {"100 K": 0.415, "150 K": 0.551, "200 K": 0.647, "250 K": 0.714, "300 K": 0.76, "400 K": 0.818, "500 K": 0.85, "600 K": 0.868}}, "dielectric_response": {"method": "Perturbation theory in r²SCAN+rVV10 by our DFT code, on a shifted 2×2×2 mesh, with the ions' part from the harmonic modes at Γ. One soft mode can dominate that part in a cell.", "known_error": "These weren't themselves checked against measurements. In 356 oxide cells both constants were a median 2% above those of a method in VASP, whose static constant erred by about 25% against measured oxides. That one was 1.6 to 1.8 times too high for five of nine films with much La or Zr, and only 0.4 to 0.6 of the four highest measured constants, those of Nb₂O₅, SrTa₂O₆, LaLuO₃ and a bismuth borate.", "electronic_dielectric_constant": 4.23, "static_dielectric_constant": 13.3, "mean_born_charges_e": {"O": -2.03, "Sn": 4.01, "Zn": 2.25}}, "notes_on_the_results": {"remarks": ["1 of the 6 melts showed Bragg peaks at first, and ended amorphous only when cooled again, faster."]}, "run_times": ["r²SCAN+rVV10 relaxation, perturbation theory with a field and Allen–Feldman sums in our DFT code (98 atoms): 680 s on 16 vCPUs (AMD EPYC)."]}